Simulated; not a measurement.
{"formula": "CaYCuSeS2", "space_group": "Cmcm", "property": "shifts of the vibrations at Γ with pressure", "method": {"name": "harmonic modes at Γ, from force constants by perturbation theory in r²SCAN, in cells with 2% less and more volume, with the shape and atoms relaxed", "program": "The DFT code, with our own scripts for the modes and their slopes", "known_error": "In our tests on 14 insulators without moments, half of 62 measured slopes, all under 10 cm⁻¹ per GPa, were met within 0.4, and nine in ten within 1.1."}, "notes": ["A Grüneisen parameter is −d ln ν/d ln V, and a slope is that times the frequency over the bulk modulus, both at zero pressure and 0 K.", "In our tests, two codes' Grüneisen parameters differed by up to 0.15 for lines above 170 cm⁻¹, and mostly by up to 0.4 for those from 90 to 150, and none under 90 was compared. For a line near 90 cm⁻¹ that pressure softens fast, they were −5.9 and −4.4.", "Polar modes are taken at their transverse frequencies.", "Wavevectors q are in the reciprocal axes of the conventional cell. After ≡ comes the shortest equivalent one.", "The remaining notes are on the crystal's structure and ground state.", "r²SCAN puts Cu's and Ag's filled d levels too high, so such a compound's gap is typically 0.6 to 1.1 eV too narrow, and can close."], "caution": "Some of these results are doubtful; see the notes after them.", "structure": {"cell": {"a": 3.881, "b": 12.866, "c": 10.539}, "sites": [["Ca", "4c", 0, 0.2316, 0.25], ["Y", "4a", 0, 0, 0], ["Cu", "4c", 0, 0.5242, 0.25], ["Se", "4c", 0, 0.9058, 0.25], ["S", "8f", 0, 0.3651, 0.5788]], "relaxed_in": "r²SCAN", "starting_structure": "a calculated one from the Open Quantum Materials Database"}, "values": {"highest_mode_slope_cm-1_per_GPa": 3.0, "highest_mode_gruneisen_parameter": 0.55, "least_gruneisen_parameter_of_modes_from_50_cm-1": -1.3, "modes": [{"frequency_cm-1": 63, "symmetry": "B1u", "allowed_in": "infrared", "gruneisen_parameter": -1.3, "slope_cm-1_per_GPa": -1.5, "kinetic_energy_and_motion": "Y 44%, Ca 30%, S 15%"}, {"frequency_cm-1": 67, "symmetry": "B1g", "allowed_in": "Raman", "gruneisen_parameter": 1.4, "slope_cm-1_per_GPa": 1.7, "kinetic_energy_and_motion": "Cu 54%, Se 35%"}, {"frequency_cm-1": 77, "symmetry": "Ag", "allowed_in": "Raman", "gruneisen_parameter": 1.5, "slope_cm-1_per_GPa": 2.1, "kinetic_energy_and_motion": "Cu 50%, Se 29%"}, {"frequency_cm-1": 79, "symmetry": "Au", "allowed_in": "neither Raman nor infrared", "gruneisen_parameter": 1.2, "slope_cm-1_per_GPa": 1.9, "kinetic_energy_and_motion": "Y 72%, S 28%"}, {"frequency_cm-1": 89, "symmetry": "B3u", "allowed_in": "infrared", "gruneisen_parameter": 1.4, "slope_cm-1_per_GPa": 2.4, "kinetic_energy_and_motion": "Cu 47%, Y 33%"}, {"frequency_cm-1": 90, "symmetry": "B3g", "allowed_in": "Raman", "gruneisen_parameter": 1.0, "slope_cm-1_per_GPa": 1.8, "kinetic_energy_and_motion": "Cu 49%, S 26%, Ca 25%"}, {"frequency_cm-1": 108, "symmetry": "B1u", "allowed_in": "infrared", "gruneisen_parameter": 1.2, "slope_cm-1_per_GPa": 2.5, "kinetic_energy_and_motion": "Cu 56%"}, {"frequency_cm-1": 117, "symmetry": "B2u", "allowed_in": "infrared", "gruneisen_parameter": 1.1, "slope_cm-1_per_GPa": 2.5, "kinetic_energy_and_motion": "Cu 51%, Y 31%"}, {"frequency_cm-1": 129, "symmetry": "B3g", "allowed_in": "Raman", "gruneisen_parameter": 1.1, "slope_cm-1_per_GPa": 2.6, "kinetic_energy_and_motion": "Ca 58%, Cu 32%"}, {"frequency_cm-1": 131, "symmetry": "B1g", "allowed_in": "Raman", "gruneisen_parameter": 2.1, "slope_cm-1_per_GPa": 5.1, "kinetic_energy_and_motion": "Ca 61%, Cu 28%"}, {"frequency_cm-1": 138, "symmetry": "B3u", "allowed_in": "infrared", "gruneisen_parameter": 2.0, "slope_cm-1_per_GPa": 5.2, "kinetic_energy_and_motion": "Ca 61%, Y 19%, Cu 16%"}, {"frequency_cm-1": 148, "symmetry": "B1u", "allowed_in": "infrared", "gruneisen_parameter": 1.6, "slope_cm-1_per_GPa": 4.3, "kinetic_energy_and_motion": "Ca 48%, Y 26%, S 15%"}, {"frequency_cm-1": 155, "symmetry": "B3g", "allowed_in": "Raman", "gruneisen_parameter": 1.9, "slope_cm-1_per_GPa": 5.5, "kinetic_energy_and_motion": "Se 91%"}, {"frequency_cm-1": 159, "symmetry": "B2u", "allowed_in": "infrared", "gruneisen_parameter": 1.6, "slope_cm-1_per_GPa": 4.7, "kinetic_energy_and_motion": "Y 74%"}, {"frequency_cm-1": 161, "symmetry": "Ag", "allowed_in": "Raman", "gruneisen_parameter": 1.3, "slope_cm-1_per_GPa": 3.9, "kinetic_energy_and_motion": "Ca 60%, Cu 26%"}, {"frequency_cm-1": 163, "symmetry": "B1u", "allowed_in": "infrared", "gruneisen_parameter": 3.1, "slope_cm-1_per_GPa": 9.4, "kinetic_energy_and_motion": "Y 53%, Se 39%"}, {"frequency_cm-1": 168, "symmetry": "B1g", "allowed_in": "Raman", "gruneisen_parameter": 1.9, "slope_cm-1_per_GPa": 6.0, "kinetic_energy_and_motion": "Se 61%, Ca 20%, Cu 18%"}, {"frequency_cm-1": 169, "symmetry": "B3u", "allowed_in": "infrared", "gruneisen_parameter": 1.9, "slope_cm-1_per_GPa": 5.9, "kinetic_energy_and_motion": "Se 63%, Ca 18%, Cu 18%"}, {"frequency_cm-1": 179, "symmetry": "B2u", "allowed_in": "infrared", "gruneisen_parameter": 1.68, "slope_cm-1_per_GPa": 5.6, "kinetic_energy_and_motion": "Ca 78%"}, {"frequency_cm-1": 184, "symmetry": "Ag", "allowed_in": "Raman", "gruneisen_parameter": 1.89, "slope_cm-1_per_GPa": 6.5, "kinetic_energy_and_motion": "Se 59%, Ca 29%"}, {"frequency_cm-1": 188, "symmetry": "B2u", "allowed_in": "infrared", "gruneisen_parameter": 1.59, "slope_cm-1_per_GPa": 5.6, "kinetic_energy_and_motion": "Se 62%, Y 22%"}, {"frequency_cm-1": 203, "symmetry": "Au", "allowed_in": "neither Raman nor infrared", "gruneisen_parameter": 1.19, "slope_cm-1_per_GPa": 4.5, "kinetic_energy_and_motion": "S 72%, Y 28%"}, {"frequency_cm-1": 213, "symmetry": "B2g", "allowed_in": "Raman", "gruneisen_parameter": 1.12, "slope_cm-1_per_GPa": 4.5, "kinetic_energy_and_motion": "S 100%"}, {"frequency_cm-1": 213, "symmetry": "B3u", "allowed_in": "infrared", "gruneisen_parameter": 1.32, "slope_cm-1_per_GPa": 5.3, "kinetic_energy_and_motion": "S 69%, Y 22%"}, {"frequency_cm-1": 223, "symmetry": "B1g", "allowed_in": "Raman", "gruneisen_parameter": 1.23, "slope_cm-1_per_GPa": 5.1, "kinetic_energy_and_motion": "S 91%"}, {"frequency_cm-1": 227, "symmetry": "B1u", "allowed_in": "infrared", "gruneisen_parameter": 1.1, "slope_cm-1_per_GPa": 4.7, "kinetic_energy_and_motion": "S 65%, Y 23%"}, {"frequency_cm-1": 258, "symmetry": "B3g", "allowed_in": "Raman", "gruneisen_parameter": 0.89, "slope_cm-1_per_GPa": 4.3, "kinetic_energy_and_motion": "S 78%"}, {"frequency_cm-1": 266, "symmetry": "B1u", "allowed_in": "infrared", "gruneisen_parameter": 0.77, "slope_cm-1_per_GPa": 3.9, "kinetic_energy_and_motion": "S 70%; stretches Cu–S"}, {"frequency_cm-1": 276, "symmetry": "B2u", "allowed_in": "infrared", "gruneisen_parameter": 0.64, "slope_cm-1_per_GPa": 3.3, "kinetic_energy_and_motion": "S 69%, Y 17%; stretches Cu–S"}, {"frequency_cm-1": 279, "symmetry": "B3g", "allowed_in": "Raman", "gruneisen_parameter": 0.91, "slope_cm-1_per_GPa": 4.8, "kinetic_energy_and_motion": "S 89%; stretches Cu–S"}, {"frequency_cm-1": 280, "symmetry": "Ag", "allowed_in": "Raman", "gruneisen_parameter": 0.58, "slope_cm-1_per_GPa": 3.0, "kinetic_energy_and_motion": "S 94%"}, {"frequency_cm-1": 282, "symmetry": "Ag", "allowed_in": "Raman", "gruneisen_parameter": 0.82, "slope_cm-1_per_GPa": 4.3, "kinetic_energy_and_motion": "S 91%; stretches Cu–S"}, {"frequency_cm-1": 295, "symmetry": "B2u", "allowed_in": "infrared", "gruneisen_parameter": 0.55, "slope_cm-1_per_GPa": 3.0, "kinetic_energy_and_motion": "S 76%, Y 20%"}], "bulk_modulus_GPa": 53, "percent_change_of_axes_for_1_percent_of_volume": {"a": 0.22, "b": 0.41, "c": 0.37}}, "ground_state": {"method": "r²SCAN", "program": "dft", "energy_above_hull_meV_per_atom": 11, "magnetic_order": "none"}, "notes_on_the_results": {"notes": ["Its harmonic spectrum, by frozen waves, has a mode of 21i cm⁻¹ at the zone-boundary point q = (1, 0, 0) ≡ (0, 1, 0), so the crystal may distort at 0 K, and all of this is for the undistorted structure."]}, "run_times": {"this_property": ["r²SCAN relaxation in a fixed cell, 6 runs (12 atoms, 180 k-points): from 5 s (1 step) to 29 s (5 steps) on 16 vCPUs (AMD EPYC), summing to 92 s.", "r²SCAN DFPT Γ-point phonons with their ground state, 3 runs (12 atoms, 81 k-points): 40 to 41 s each on 16 vCPUs (Intel Xeon), summing to 2.0 min.", "Together these used 57 vCPU-minutes."]}}